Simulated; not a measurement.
{"series": "Knocking O, kicked with any ligands of its own, off hexagonal La₂O₃, along the normal", "what_changes": "the face and its ending, and with them the slab", "about": "These values are gathered from the members' own records, and the series may have further members that aren't given here. A pair of members is compared in the methods that have both. The methods disagree on it if two put it in opposite orders, each by more than any stated margin, and it's otherwise too close to tell if one is within that margin. Signs are counted likewise. A percentage is null where the mean size is within the margin. Agreement between methods doesn't show that they're right.", "quantities": [{"quantity": "the least kick that takes it off, in eV", "methods_and_checks": ["Molecular dynamics in r²SCAN in VASP, on few k-points, with each threshold found to within 3%. Where surfaces are compared, each has one site, chosen for its few bonds to the host, and beside a foreign atom if any is. It needn't be the easiest site. A group's atoms all get the same velocity, and the threshold for a recoil of just one of them could be quite different. A sample was searched again in other functionals. Three thresholds in r²SCAN were checked against electron-beam damage. A threshold's largest part is the energy to free an atom, which was checked by 24 elements' cohesive energies, without zero-point or spin–orbit terms. In r²SCAN those are a mean of 0.36 eV (6%) off, and the differences between elements 0.51 eV (25%), of which 94% have the right sign. The three thresholds meet the marks that were set beforehand, and those differences miss theirs, of 20%. Neither check has a surface of this sort, so it's unchecked."], "members": [{"member": "a rearranged form of hydroxylated hexagonal La₂O₃(0001), with OH: OH from atom 87, with 2 bonds to La", "note": "Its own record lists doubts.", "r²SCAN": 5.92}, {"member": "bare hexagonal La₂O₃(0001): O from atom 81, with 3 bonds to La", "note": "Its own record lists doubts.", "r²SCAN": 10.1}]}, {"quantity": "the frozen removal energy, in eV", "methods_and_checks": ["In VASP, on few k-points. The energy to take the kicked atoms far away with every atom frozen, theirs and the slab's, as single points on the r²SCAN structure. The slab and the free atoms are each neutral, and each the lowest that a few starting spins led to. The other methods start from r²SCAN's electronic states, and only rVV10 has long-range dispersion. Nothing relaxes, so it's more than a desorption energy. It can't be measured."], "members": [{"member": "a rearranged form of hydroxylated hexagonal La₂O₃(0001), with OH: OH from atom 87, with 2 bonds to La", "note": "Its own record lists doubts.", "r²SCAN": 5.57, "r²SCAN+rVV10": 5.65, "PBEsol": 5.8, "RPBE": 5.1, "HSE06": 5.45}, {"member": "bare hexagonal La₂O₃(0001): O from atom 81, with 3 bonds to La", "note": "Its own record lists doubts.", "r²SCAN": 9.69, "r²SCAN+rVV10": 9.95, "PBEsol": 10.26, "RPBE": 9.39, "HSE06": 9.52}], "agreement": {"margin": 0.1, "all methods": {"on_each_member's_sign": {"agree": 2, "disagree": 0}, "on_each_pair's_order": {"agree": 1, "disagree": 0}}, "r²SCAN+rVV10 against r²SCAN": {"on_each_member's_sign": {"agree": 2, "disagree": 0}, "on_each_pair's_order": {"agree": 1, "disagree": 0}, "mean_difference": 0.17, "mean_absolute_difference_as_percent_of_the_mean_size": 2.2, "mean_absolute_difference_in_changes_between_members_as_percent_of_their_mean_size": 4.4}, "PBEsol against r²SCAN": {"on_each_member's_sign": {"agree": 2, "disagree": 0}, "on_each_pair's_order": {"agree": 1, "disagree": 0}, "mean_difference": 0.4, "mean_absolute_difference_as_percent_of_the_mean_size": 5.2, "mean_absolute_difference_in_changes_between_members_as_percent_of_their_mean_size": 8.3}, "RPBE against r²SCAN": {"on_each_member's_sign": {"agree": 2, "disagree": 0}, "on_each_pair's_order": {"agree": 1, "disagree": 0}, "mean_difference": -0.385, "mean_absolute_difference_as_percent_of_the_mean_size": 5.0, "mean_absolute_difference_in_changes_between_members_as_percent_of_their_mean_size": 4.1}, "HSE06 against r²SCAN": {"on_each_member's_sign": {"agree": 2, "disagree": 0}, "on_each_pair's_order": {"agree": 1, "disagree": 0}, "mean_difference": -0.145, "mean_absolute_difference_as_percent_of_the_mean_size": 1.9, "mean_absolute_difference_in_changes_between_members_as_percent_of_their_mean_size": 1.2}}}]}